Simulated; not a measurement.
{"formula": "CuCo2Cl6", "space_group": "C2/c", "property": "orbital make-up of the electronic states", "method": {"name": "r²SCAN+U+rVV10 (U = 2.3 eV on Co), with Löwdin's projections of the states", "program": "our DFT code", "known_error": "In our tests on eleven compounds of Cr to Ni, VASP's U, which acts on other orbitals than our DFT code's, gave the d states 1 to 9 points more of the valence edge, in one made the lowest empty state another band's, and moved the d states' centre up by up to 0.4 eV and the anion's p down by up to 0.6 in the five where those were compared, while another choice of orbitals often changes a share by 10 to 60% of itself."}, "notes": ["Our DFT code projects the states on free atoms' orbitals, made orthogonal by Löwdin's method, and our own script averages over energy, so counts and shares are approximate.", "A shell's centre is the mean energy of the middle 80% of its filled states, over all its element's atoms, and its marks are the means around their 10% and 90% points. Its count includes its share of the bonds, so a formally empty shell has one too.", "Energies are from the valence-band top, and states are counted down to −12 eV, or −17 for Cl 3p. A shell may have gaps between its marks, so its centre is a mean and needn't be a level. Weight in a distant band can pull a mark far out, and the centre too.", "The U lowers the filled states of the shell that it acts on and raises the empty ones, so these figures depend on its size.", "The shares of the highest filled and the lowest empty state are means over any states that are degenerate with them. Those within 0.3 eV can differ, since a flatter band nearby can outweigh that state.", "The rest of the states lies in shells that aren't named, such as most elements' outer s, or in no orbital, as between the atoms. Most metals' empty p shells aren't projected on, so their neighbours' counts and shares take in part of that weight.", "The remaining notes are on the crystal's structure and ground state.", "r²SCAN binds monovalent Cu in halides too weakly against divalent Cu and the metal, by 0.3 to 0.5 eV for each Cu atom in our tests against measurement. So it makes the real CuCl, CuBr and CuI unstable, and halides with less Cu too stable.", "r²SCAN+U+rVV10 can choose the wrong magnetic order, or give one to a crystal that really has none."], "caution": "The crystal's structure or ground state is in some doubt; see the notes after the results.", "structure": {"cell": {"a": 13.361, "b": 11.38, "c": 6.202, "beta": 115.97}, "sites": [["Cu", "4e", 0, 0.1719, 0.25], ["Co", "8f", 0.1931, 0.4067, 0.3071], ["Cl", "8f", 0.1226, 0.0937, 0.6005], ["Cl", "8f", 0.1189, 0.237, 0.1088], ["Cl", "8f", 0.1299, 0.4234, 0.5925]], "relaxed_in": "r²SCAN+U+rVV10 (U = 2.3 eV on Co)", "starting_structure": "a calculated one from the Alexandria database"}, "values": {"filled_shells": {"Cu 3d": {"electrons_per_atom": 9.3, "centre_eV": -1.92, "lower_mark_eV": -3.8, "upper_mark_eV": -0.4}, "Co 3d": {"electrons_per_atom": 7.2, "centre_eV": -3.05, "lower_mark_eV": -5.0, "upper_mark_eV": -0.6}, "Cl 3p": {"electrons_per_atom": 5.6, "centre_eV": -2.19, "lower_mark_eV": -4.3, "upper_mark_eV": -0.5}}, "shares_within_0.3_eV_of_the_valence_band_top_percent": {"Cl 3p": 60, "Co 3d": 20, "Cu 3d": 19, "the rest": 1}, "shares_within_0.3_eV_of_the_conduction_band_bottom_percent": {"Cu 3d": 52, "Cl 3p": 42, "Co 3d": 3, "the rest": 3}, "shares_of_the_highest_filled_state_percent": {"Cl 3p": 60, "Cu 3d": 25, "Co 3d": 15, "the rest": 1}, "shares_of_the_lowest_empty_state_percent": {"Cu 3d": 52, "Cl 3p": 42, "Co 3d": 3, "the rest": 3}}, "ground_state": {"method": "r²SCAN+U+rVV10", "program": "our DFT code", "energy_above_hull_meV_per_atom": 91, "magnetic_order": "antiferromagnetic"}, "notes_on_the_results": {"notes": ["The remaining notes are on the crystal's structure and ground state.", "The crystal's relaxation moved far from the starting structure.", "The electrons with a U may settle in several states, and this is the lowest that a search found in this cell.", "The crystal has moments on Cu, which has no U, and in our tests on such compounds the gap in r²SCAN+U+rVV10 was typically a third of HSE06's."]}, "run_times": {"this_property": ["Our DFT code, r²SCAN+U+rVV10 single point with density of states (18 atoms, 45 k-points, 490-point k-mesh for the density of states, spin-polarised): 3.4 min on 16 vCPUs (AMD EPYC)."]}}